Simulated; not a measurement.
{"formula": "Sc3AlO6", "space_group": "R-3", "property": "surface energy and band edges", "of": {"face": "(1 1 -2 0)", "termination": "half a plane of Sc, with O at 0.50 Å beneath it as cut"}, "method": {"name": "r²SCAN on a slab, with HSE06 for the band edges that are marked so", "program": "dft", "known_error": "In our tests on ten faces, ionisation energies were on average 0.4 eV off in HSE06 and 0.8 in r²SCAN, and up to 1.1 and 1.7 too low (MgO), and seven faces' affinities 0.3 and 0.4 eV off on average, and up to 0.9 and 1.2; the surface energy is untested."}, "notes": ["The band edges are the crystal's own, and leave out the face's states in the gap.", "The cut leaves half of one plane on each side, and a face that ends in a whole plane can have very different values.", "The cut breaks 23.7 Sc–O (2.08 to 2.18 Å) bonds per nm², for the two new faces together.", "The slab is bare and stoichiometric. A learned potential (PET-OMat) chose its cut and starting positions, from which r²SCAN relaxed it, with its middle held. A reconstruction may have been missed.", "The remaining notes are on the crystal's structure and ground state.", "The gap in r²SCAN is typically 20 to 30% too narrow, by our tests."], "caution": "Some of these results are doubtful; see the notes after them.", "structure": {"cell": {"a": 8.681, "c": 10.098}, "sites": [["Sc", "18f", 0.0423, 0.2679, 0.205], ["Al", "3a", 0, 0, 0], ["Al", "3b", 0, 0, 0.5], ["O", "18f", 0.0269, 0.1846, 0.8843], ["O", "18f", 0.0263, 0.202, 0.4011]], "relaxed_in": "r²SCAN", "starting_structure": "a calculated one from the Alexandria database", "slab": {"atoms": 100, "thickness_A": 21.7, "surface_cell": {"a": 6.04, "b": 8.39, "gamma": 92.8}}}, "values": {"surface_energy_J_per_m2": 2.11, "ionisation_energy_eV": 4.5, "electron_affinity_eV": -0.48, "ionisation_energy_hse06_eV": 5.13, "electron_affinity_hse06_eV": -1.16, "gap_at_face_eV": 3.12, "filled_surface_states_above_valence_top_eV": 0.13, "empty_surface_states_below_conduction_bottom_eV": 1.72, "tensile_surface_stress_averaged_over_directions_N_per_m": 0.0, "outer_atoms_move_out_from_slab_middle_A": {"Sc": -0.23}}, "ground_state": {"method": "r²SCAN", "program": "dft", "energy_above_hull_meV_per_atom": 0, "magnetic_order": "none"}, "notes_on_the_results": {"notes": ["The lowest of the face's empty states lies only 1.24 eV under the vacuum level, and so may reach well outside the face.", "Another cut of this face, which the learned potential puts about as low or lower, wasn't calculated to the end or failed a check."]}, "run_times": {"this_property": ["The learned potential PET-OMat, first guess at the structure, which DFT may not use (20 atoms): 10 s on 4 vCPUs (Intel Xeon).", "The learned potential PET-OMat, screening and relaxations of candidate slabs, 5 runs: from 1.9 min (at most 200 atoms, 1 face) to 5.2 min (at most 128 atoms, 13 faces) on 16 vCPUs, summing to 15 min.", "r²SCAN relaxation in a fixed cell, 6 runs (cell with vacuum): from 23 s (60 atoms, 6 k-points, 6 steps) to 65 s (120 atoms, 4 k-points, 9 steps) on 16 vCPUs, summing to 4.1 min.", "r²SCAN single point, 16 runs: from 11 s (60 atoms, 4 k-points, cell with vacuum) to 3.3 min (60 atoms, 81 k-points, cell with vacuum) on 16 vCPUs, summing to 16 min.", "r²SCAN single point, 4 runs: from 8 s (20 atoms, 4×4×4 k-mesh) to 20 s (20 atoms, 104 k-points) on 4 vCPUs, summing to 54 s.", "r²SCAN single point (200 atoms, 35 k-points, cell with vacuum): 10 min on 32 vCPUs (AMD EPYC).", "r²SCAN single point with band energies, 3 runs (cell with vacuum): from 84 s (100 atoms, 12 k-points, bands at 20 k-points) to 2.5 min (180 atoms, 8 k-points, bands at 11 k-points) on 16 vCPUs, summing to 6.2 min.", "r²SCAN single point with band energies, 2 runs (20 atoms, bands at 1 k-point): 6 s (3×3×3 k-mesh) and 6 s (32 k-points) on 4 vCPUs (AMD EPYC).", "HSE06 single point with band energies (20 atoms, 3×3×3 k-mesh, bands at 2 k-points): 17 s on 16 vCPUs (AMD EPYC).", "HSE06 single point (120 atoms, 2 k-points, cell with vacuum): 45 min on 32 vCPUs (AMD EPYC).", "HSE06 single point, 2 runs (4 k-points, cell with vacuum): 8.6 min (60 atoms) and 30 min (80 atoms) on 16 vCPUs (AMD EPYC).", "Together these used 51 vCPU-hours.", "These runs were for 5 cuts of its faces together."]}}